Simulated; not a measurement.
{"material": "Al0.83Sc0.17N with Ga on 50% of the cation sites, stress-free", "series": ["Wurtzites with 24 Ga on cation sites, in a cell of 48 formula units, stress-free: the host changes", "Al0.83Sc0.17N with n Ga on cation sites, in a cell of 48 formula units, stress-free: the number n changes"], "method": "Plane-wave PAW DFT in our DFT code, with static nuclei, in a neutral periodic cell of 48 formula units, Ga24Al16Sc8N48. Structures were searched with the learned potential PET-MAD, which also proposed the steps, and relaxed on r²SCAN+rVV10's forces at the k-point (¼, ¼, ¼). Values in r²SCAN, PBEsol and LDA are each relaxed again in that functional, on its own lattice, and HSE06's are single points on the r²SCAN+rVV10 structures. Energies, gaps and charges are taken on four k-points that include Γ, after a search for lower electronic states, which also tries spin in the main method, and in the others if the gap is narrow. A gap is between the last filled and the first empty level there, a defect's included. The smooth cutoff is centred at 570 eV, or 510 eV in HSE06. The cell's size and c/a are free, and it keeps its hexagonal shape. The cations are in one fixed quasi-random arrangement. Coordinations are Hoppe's effective ones, with their weighted bond lengths. The dopants' and vacancies' sites aren't searched again in the reversed state, so it can differ in energy. Uniform reversal is a climbing elastic band on which the columns of atoms along c are held in step. The atoms are otherwise free. A barrier is its top over the starting state. That top wasn't tested for a second unstable direction, so a lower way may lie beside it. The polarisation is half the charge that a reversal moves along c, by Berry phases. Those phases, and the images' and the reversed state's energies, are at (¼, ¼, ¼). The steepest slope is the field along c at which the band's own path would run downhill throughout. Nothing is relaxed in a field, so it only estimates the intrinsic coercive field. Real films switch by nuclei and moving walls, at lower fields. The free path holds no atoms, and its barrier depends on the cell's size. It was searched with PET-MAD, on which its way between the saddles rests. The other methods have only the saddle that is highest in the main one.", "known_errors": ["The checks against measurements give mean differences, for r²SCAN+rVV10 unless another method is named. Our marks were set beforehand. A value's is in brackets, and changes between compositions or stresses have to be within 50% of their size, with 80% going the right way.", "The polarisation, against the remanent one of AlScN, AlBN, AlYN, AlGdN, GaScN and ZnMgO films: 7% off on 15 values (mark 10%); the changes are 37% off; 6 of 6 go the right way. This met our marks.", "The steepest slope of a uniform reversal's energy against its polarisation, in stress-free cells, against alloy films' coercive fields: 4.0 times as large on 9 values (mark 50%). This missed our marks. In clamped AlScN it's 6 times. Films switch by nuclei and moving walls.", "That slope's relative changes, against those of coercive fields: the changes are 39% off; 12 of 14 go the right way. This met our marks.", "Barriers have no measured values. Other dopants weren't checked, nor the effects of vacancies.", "VASP's r²SCAN+rVV10 differs by 1% on 6 barriers (of 228 meV per formula unit on average).", "In undoped crystals, on 24 barriers (of 409 meV per formula unit on average), the differences from the RPA are 3% for r²SCAN+rVV10, 4% for r²SCAN, 8% for PBEsol, 4% for LDA and 2% for HSE06.", "The free path is searched twice, the second time harder, and the lower sound one is kept. ", "Our DFT code warns that the Berry phases' mesh is coarse, but 2×2×4 k-points changed 7 polarisations by 0.2% at most.", "Another quasi-random arrangement of the dopants changed 12 uniform barriers by 4% on average, and 19 meV per formula unit at most."], "starting_state": {"r²SCAN+rVV10": {"a_A": 3.21, "c_A": 5.13, "c_over_a": 1.598, "mean_u": 0.382, "least_and_most_buckling_of_a_column_A": [0.42, 0.69], "volume_per_cation_site_A3": 22.89, "by_element": {"Ga": {"coordination": 4.0, "bond_A": 1.951, "bader_charge_e": 1.65}, "Al": {"coordination": 4.0, "bond_A": 1.899, "bader_charge_e": 2.5}, "Sc": {"coordination": 4.0, "bond_A": 2.067, "bader_charge_e": 1.89}, "N": {"coordination": 3.9, "bond_A": 1.944, "bader_charge_e": -1.97}}}, "gap_eV": {"r²SCAN+rVV10": 3.38, "HSE06": 4.2}}, "uniform_reversal": {"by the layered hexagonal structure": {"motion": "Each buckled layer flattens, and buckles the other way.", "barrier_meV_per_formula_unit": {"r²SCAN+rVV10": 285.2, "r²SCAN": 295.7, "PBEsol": 255.6, "LDA": 258.7, "HSE06": 288.0}, "polarisation_uC_per_cm2": {"r²SCAN+rVV10": 126.3, "r²SCAN": 126.0, "PBEsol": 126.0, "LDA": 128.2}, "steepest_slope_as_a_field_there_and_back_MV_per_cm": {"r²SCAN+rVV10": [30.0, 30.0], "r²SCAN": [31.3, 30.9], "PBEsol": [27.1, 26.9], "LDA": [27.5, 27.6]}, "reversed_state's_energy_meV_per_formula_unit": {"r²SCAN+rVV10": 1.4, "r²SCAN": 1.4, "PBEsol": 1.2, "LDA": 1.2}, "r²SCAN+rVV10": {"anions'_mean_travel_against_the_cations_A": 1.21, "effective_charge_of_an_anion_over_that_travel_e": -2.98, "images": {"charge_switched_uC_per_cm2": [0.0, 6.8, 16.6, 30.9, 52.4, 84.8, 126.3, 167.8, 200.0, 221.7, 235.8, 245.7, 252.6], "energy_meV_per_formula_unit": [0.0, 13.5, 52.2, 112.5, 187.5, 256.9, 285.2, 257.2, 188.9, 114.0, 53.9, 15.0, 1.4], "largest_force_left_eV_per_A": 0.04}}, "top": {"r²SCAN+rVV10": {"a_A": 3.371, "c_A": 4.443, "c_over_a": 1.318, "mean_u": 0.5, "least_and_most_buckling_of_a_column_A": [0.0, 0.0], "volume_per_cation_site_A3": 21.86, "by_element": {"Ga": {"coordination": 4.1, "bond_A": 1.982, "bader_charge_e": 1.7}, "Al": {"coordination": 4.3, "bond_A": 1.957, "bader_charge_e": 2.51}, "Sc": {"coordination": 4.7, "bond_A": 2.107, "bader_charge_e": 1.89}, "N": {"coordination": 4.2, "bond_A": 1.991, "bader_charge_e": -2.0}}}, "gap_eV": {"r²SCAN+rVV10": 2.53, "HSE06": 3.31}}}}, "lowest_free_path_found": {"search": "PET-MAD relaxed 10 paths, towards 1 reversed state. The one that was kept, by its r²SCAN+rVV10 top, began as the route by the layered hexagonal structure, taken by single columns. It has 19 high summits in PET-MAD, of which r²SCAN+rVV10 refined 1.", "barrier_meV_per_formula_unit": {"r²SCAN+rVV10": 94.4, "r²SCAN": 90.2, "PBEsol": 88.6, "LDA": 93.6, "HSE06": 87.7}, "r²SCAN+rVV10": {"barrier_eV_per_cell": 4.53, "barrier_over_the_lowest_uniform_one": 0.33, "columns_at_the_top": {"under a fifth of the way": 8, "on their way": 1, "over four fifths of the way": 15}}, "top": {"r²SCAN+rVV10": {"a_A": 3.228, "c_A": 5.167, "c_over_a": 1.6, "mean_u": 0.5366, "least_and_most_buckling_of_a_column_A": [-0.71, 0.66], "volume_per_cation_site_A3": 23.32, "by_element": {"Ga": {"coordination": 3.9, "bond_A": 1.945, "bader_charge_e": 1.66}, "Al": {"coordination": 3.9, "bond_A": 1.897, "bader_charge_e": 2.5}, "Sc": {"coordination": 4.0, "bond_A": 2.068, "bader_charge_e": 1.9}, "N": {"coordination": 3.8, "bond_A": 1.941, "bader_charge_e": -1.98}}}, "gap_eV": {"r²SCAN+rVV10": 2.98, "HSE06": 3.78}}}, "changes": {"from": "AlN with Sc on 16.7% of the cation sites, stress-free", "the barrier to uniform reversal by the layered hexagonal structure, in meV per formula unit": {"r²SCAN+rVV10": 135.8, "r²SCAN": 137.0, "PBEsol": 139.6, "LDA": 147.0, "HSE06": 141.1, "methods_agree_on_the_sign": "yes"}, "the barrier on the lowest free path found, in meV per formula unit": {"r²SCAN+rVV10": 17.6, "r²SCAN": 16.2, "PBEsol": 14.8, "LDA": 17.2, "HSE06": 14.0, "methods_agree_on_the_sign": "yes"}, "the polarisation that reverses by the layered hexagonal structure, in μC/cm²": {"r²SCAN+rVV10": 2.9, "r²SCAN": 2.5, "PBEsol": 3.7, "LDA": 4.4, "methods_agree_on_the_sign": "yes"}}, "r²SCAN+rVV10_structure_at_the_top_by_the_layered_hexagonal_structure": {"cell_A": [[10.114, 0.0, 0.0], [0.0, 11.678, 0.0], [0.0, 0.0, 8.886]], "fractional_positions": {"Ga": "0.0026 0.9999 0.9694; 0.1661 0.2489 0.9719; 0.9982 0.9989 0.4708; 0.1620 0.2491 0.4693; 0.9986 0.1659 0.7220; 0.1617 0.4119 0.7247; 0.0049 0.6705 0.2147; 0.9986 0.5022 0.4671; 0.9997 0.6674 0.7251; 0.3294 0.1676 0.2163; 0.4954 0.4081 0.2180; 0.5026 0.2460 0.4723; 0.4982 0.9226 0.2182; 0.5011 0.9205 0.7224; 0.8337 0.2518 0.9743; 0.6715 0.9978 0.4704; 0.8332 0.2483 0.4669; 0.6692 0.1643 0.7240; 0.8384 0.4184 0.7242; 0.6654 0.5011 0.9722; 0.8392 0.9188 0.2165; 0.6687 0.5004 0.4707; 0.8363 0.7500 0.4715; 0.6736 0.6713 0.7240", "Al": "0.9997 0.1634 0.2189; 0.1653 0.4129 0.2136; 0.0045 0.5028 0.9735; 0.1637 0.7535 0.9685; 0.1626 0.9200 0.2155; 0.1622 0.7538 0.4715; 0.1616 0.9200 0.7245; 0.3287 0.9992 0.9675; 0.4981 0.2473 0.9715; 0.3313 0.1643 0.7272; 0.3305 0.4971 0.9714; 0.4982 0.7516 0.9673; 0.5026 0.7529 0.4739; 0.6671 0.1649 0.2178; 0.8396 0.7494 0.9680; 0.8383 0.9164 0.7240", "Sc": "0.3323 0.9999 0.4724; 0.5052 0.4112 0.7254; 0.3301 0.6693 0.2178; 0.3294 0.4953 0.4679; 0.3302 0.6704 0.7221; 0.6671 0.9986 0.9705; 0.8353 0.4138 0.2186; 0.6679 0.6696 0.2180", "N": "0.0035 0.0021 0.2184; 0.1622 0.2487 0.2175; 0.9988 0.1640 0.4628; 0.1533 0.4116 0.4603; 0.9999 0.0009 0.7219; 0.1657 0.2466 0.7236; 0.9985 0.1664 0.9781; 0.1666 0.4170 0.9781; 0.0118 0.5057 0.2092; 0.1603 0.7618 0.2157; 0.0034 0.6671 0.4712; 0.1573 0.9121 0.4707; 0.0030 0.5008 0.7309; 0.1568 0.7604 0.7243; 0.0031 0.6670 0.9686; 0.1684 0.9167 0.9692; 0.3266 0.0015 0.2147; 0.4991 0.2423 0.2111; 0.3322 0.1761 0.4812; 0.5091 0.4101 0.4728; 0.3265 0.0000 0.7251; 0.4995 0.2350 0.7326; 0.3335 0.1634 0.9625; 0.4942 0.4137 0.9699; 0.3294 0.4892 0.2168; 0.4989 0.7614 0.2188; 0.3315 0.6785 0.4710; 0.5097 0.9128 0.4728; 0.3245 0.4939 0.7230; 0.5091 0.7547 0.7224; 0.3316 0.6654 0.9697; 0.4862 0.9130 0.9677; 0.6695 0.0011 0.2199; 0.8340 0.2376 0.2226; 0.6667 0.1641 0.4615; 0.8348 0.4177 0.4722; 0.6739 0.9990 0.7210; 0.8332 0.2504 0.7187; 0.6656 0.1757 0.9807; 0.8390 0.4196 0.9706; 0.6550 0.4936 0.2171; 0.8440 0.7557 0.2122; 0.6655 0.6686 0.4716; 0.8354 0.9148 0.4791; 0.6779 0.5065 0.7255; 0.8373 0.7537 0.7271; 0.6672 0.6731 0.9704; 0.8435 0.9103 0.9611"}}, "run_times": ["one route's r²SCAN+rVV10 relaxations and elastic bands in our DFT code, with starts and steps from PET-MAD (96 atoms): 828 s on 8 vCPUs (AMD EPYC).", "a search for paths with PET-MAD, and its r²SCAN+rVV10 saddles in our DFT code, 2 runs (96 atoms): 2,345 to 5,475 s each on 16 vCPUs (AMD EPYC).", "r²SCAN+rVV10 single points in our DFT code, with a search for lower electronic states and Bader charges (96 atoms): 367 s on 16 vCPUs (AMD EPYC).", "the phases, bands and saddle relaxed again in r²SCAN, in our DFT code, with steps from PET-MAD (96 atoms): 391 s on 8 vCPUs (AMD EPYC).", "r²SCAN single points in our DFT code, with a search for lower electronic states (96 atoms): 195 s on 16 vCPUs (Intel Xeon).", "the phases, bands and saddle relaxed again in PBEsol, in our DFT code, with steps from PET-MAD (96 atoms): 486 s on 8 vCPUs (AMD EPYC).", "PBEsol single points in our DFT code, with a search for lower electronic states (96 atoms): 62 s on 16 vCPUs (AMD EPYC).", "the phases, bands and saddle relaxed again in LDA, in our DFT code, with steps from PET-MAD (96 atoms): 439 s on 8 vCPUs (AMD EPYC).", "LDA single points in our DFT code, with a search for lower electronic states (96 atoms): 47 s on 16 vCPUs (AMD EPYC).", "HSE06 single points in our DFT code, with a search for lower electronic states (96 atoms): 37 s on one H200.", "r²SCAN+rVV10 single points in our DFT code, with a search for lower electronic states and Berry phases (96 atoms): 315 s on 16 vCPUs (AMD EPYC).", "r²SCAN single points in our DFT code, with a search for lower electronic states and Berry phases (96 atoms): 426 s on 16 vCPUs (AMD EPYC).", "PBEsol single points in our DFT code, with a search for lower electronic states and Berry phases (96 atoms): 90 s on 16 vCPUs (AMD EPYC).", "LDA single points in our DFT code, with a search for lower electronic states and Berry phases (96 atoms): 156 s on 16 vCPUs (Intel Xeon)."]}